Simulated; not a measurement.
{"formula": "BaSrAuSb", "space_group": "F-43m", "property": "lattice thermal conductivity", "of": {"temperature_K": 600}, "method": {"name": "the phonons' Boltzmann equation with three-phonon, four-phonon and isotope scattering, and wave-like tunnelling between branches, on forces from r²SCAN+rVV10", "program": "The DFT code, phono3py 4.13 and FourPhonon 1.3, with our own scripts for the force constants", "known_error": "In our tests near 300 K, some in PBEsol, crystals that were too anharmonic for this method or had imaginary modes came out at 0.3 to 4 times the measured value."}, "notes": ["Ba and Sr are ordered here on sites with like surroundings, over which a real sample may mix them at random. The conductivity is the ordered model's. Scattering by disorder is left out, so the disordered alloy's may be several times lower, above all where it mixes unlike masses.", "Wavevectors q are in the reciprocal axes of the conventional cell.", "The values leave out spin–orbit coupling.", "The remaining notes are on the crystal's structure and ground state.", "Without spin–orbit coupling, a narrow gap in r²SCAN+rVV10 of a compound of Sb, Te, Hg or Tl can be too wide as well as too narrow."], "caution": "Some of these results are doubtful; see the notes after them.", "values": {"conductivity_W_per_m_K": null}, "structure": {"cell": {"a": 8.028}, "sites": [["Ba", "4a", 0, 0, 0], ["Sr", "4b", 0.5, 0.5, 0.5], ["Au", "4c", 0.25, 0.25, 0.25], ["Sb", "4d", 0.75, 0.75, 0.75]], "relaxed_in": "r²SCAN+rVV10", "starting_structure": "a calculated one from the Alexandria database"}, "ground_state": {"method": "r²SCAN+rVV10", "program": "dft", "energy_above_hull_meV_per_atom": 29, "magnetic_order": "none"}, "notes_on_the_results": {"notes": ["The conductivity isn't settled, since in displacements as large as thermal motion's at 600 K the cubic forces are 33.1% of the harmonic ones, and we trust force constants of the lattice at rest only up to 30%. The fitted force constants give no imaginary phonon.", "Its phonons' widths are on average 27.9% of their frequencies, counting none as over 100%, where we trust this perturbation theory only up to 8%. Without four-phonon scattering, whose calculated rates are unsure once they are so high, the mean width would be 10.2%. The solution itself came to 0.34 W/(m K), as a mean over directions. That and the figures below may be far off, and count as no values. In our tests, crystals that were too anharmonic mostly came out at 0.4 to 0.9 times their measured conductivities, but CuI at 4 times. The force constants were fitted to the forces in 84 randomly displaced supercells, with Born charges found by perturbation theory with r²SCAN.", "The heat capacity is 1.28 MJ/(m³ K). In displacements as large as classical thermal motion's, the cubic forces are 33% of the harmonic ones. The strongest bonds set that figure, which says little of a loosely held atom. Over all the modes, most of which carry little heat, the phonons' widths are on average 27.9% of their frequencies, and would be 10.2% without four-phonon scattering. Four-phonon collisions make 37% of the scattering of those that carry the heat.", "Half of the heat is carried by phonons below 71 cm⁻¹, and nine tenths below 117, in a spectrum that reaches 136. Half is carried by free paths of over 0.95 nm, in modes that hold 5.0% of the heat capacity. Half is carried by phonons that are faster than 1.3 km/s, and half by those that live longer than 0.79 ps. These medians follow whichever modes still carry the heat, so more scattering can raise them.", "By frequency, in steps of 20 cm⁻¹ from zero, the shares of the heat are 32, 7, 8, 17, 18, 12 and 7%. By branch, counted from the lowest at each wavevector, the first 6 carry 14, 16, 10, 3, 3 and 11%, and the other 6 together 44%.", "These are the 8 modes with the largest shares of the heat on this mesh of 3,375 wavevectors, each with its number of equivalent wavevectors, its frequency, speed and lifetime, and their joint share: branch 1 at q = (1/15, 1/15, 1/15), ×8, 9 cm⁻¹, 1.8 km/s, 26 ps, 5.3%; branch 2 at q = (1/15, 1/15, 1/15), ×8, 9 cm⁻¹, 1.8 km/s, 26 ps, 5.3%; branch 3 at q = (1/15, 1/15, 1/15), ×8, 14 cm⁻¹, 2.7 km/s, 10 ps, 4.9%; branch 3 at q = (2/15, 0, 0), ×6, 17 cm⁻¹, 2.8 km/s, 9.3 ps, 3.4%; branch 2 at q = (2/15, 2/15, 0), ×12, 15 cm⁻¹, 1.6 km/s, 14 ps, 3.0%; branch 2 at q = (1/5, 1/15, 1/15), ×24, 15 cm⁻¹, 1.6 km/s, 6.5 ps, 2.2%; branch 1 at q = (1/5, 1/15, 1/15), ×24, 14 cm⁻¹, 1.5 km/s, 6.3 ps, 2.0%; branch 1 at q = (2/15, 2/15, 0), ×12, 11 cm⁻¹, 1.4 km/s, 8.2 ps, 1.2%. The modes nearest Γ also stand for the longer waves that the mesh misses, so their shares, and those of the lowest frequencies, depend on the mesh. The four-phonon rates are sampled at random, so the lifetime and share of a mode that is scattered mostly that way can be far off.", "It would be 42% higher without four-phonon scattering, the same with one isotope of each element, and the same by relaxation times. Tunnelling between modes gives 38% of it, or 0.13 W/(m K), which is left out of the shares of the heat above. Our own correction for the longest sound waves, which phono3py's mesh samples poorly, gives 6% of the conductivity. In grains of 100 nm, whose walls scatter every phonon, it is 0.32 W/(m K), or 94% as much. That includes 0.13 W/(m K) of tunnelling, which was calculated again with the walls' scattering added to the modes' widths. Of the heat in those grains, tunnelling aside, half is carried below 74 cm⁻¹ and nine tenths below 118, and the lowest three branches carry 34%. Tunnelling isn't calculated again for the mean values without four-phonon scattering and with one isotope of each element, but is held at 0.13 W/(m K).", "By the fitted force constants, the lowest optical mode at Γ is 44 cm⁻¹, with 64% of its kinetic energy on Au, 14% on Sb, 12% on Ba and 10% on Sr; and the lowest mode of the waves that double the cell, at L, is 32 cm⁻¹, moving the atoms mostly across the wavevector, with 95% of its kinetic energy on Au. Under 40 cm⁻¹ the fit can be off by tens of cm⁻¹, and can hide a weak instability. A mode can be low because its atoms are heavy, so these shares needn't show which atom is held most loosely.", "At 600 K its phonons are strongly damped. Heat then also shifts their frequencies, which is left out, and can change the value by a third or more.", "A separate calculation of its harmonic spectrum, by frozen waves, found no imaginary mode at its own wavevectors."]}, "run_times": {"this_property": ["Drawing of randomly displaced supercells: 1 s on 4 vCPUs (AMD EPYC).", "r²SCAN+rVV10 single point, 44 runs: from 6 s (28 atoms, 2×2×2 k-mesh) to 27 s (32 atoms, 24 k-points) on 16 vCPUs, summing to 8.9 min.", "r²SCAN+rVV10 single point, 44 runs: from 13 s (16 atoms, 2×2×2 k-mesh) to 32 s (28 atoms, 6 k-points) on 4 vCPUs (AMD EPYC), summing to 16 min.", "r²SCAN DFPT permittivity and Born charges with their ground state (4 atoms, 6×6×6 k-mesh, 12×12×12 k-mesh for the density and further k-points of its own for the field's response): 2.0 min on 4 vCPUs (AMD EPYC).", "phono3py and FourPhonon, phonon Boltzmann transport with three-phonon scattering and randomly sampled four-phonon processes, after a fit of force constants to given forces (4 atoms, 3,375 three-phonon q-points): 99 s on 16 vCPUs (AMD EPYC).", "Together these used 4.0 vCPU-hours."]}}